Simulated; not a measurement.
{"formula": "NiPS3", "space_group": "C2/m", "property": "the gap and the moments in a hybrid functional", "method": {"name": "a hybrid functional, starting from the crystal as relaxed in r²SCAN+rVV10", "program": "dft", "settings": {"hybrid": "B3LYP"}, "run_in": "B3LYP", "as_run": ["The DFT code calculated the crystal as relaxed in r²SCAN+rVV10, with no atom moved and in its magnetic order, in B3LYP, which has 20% exact exchange at every range, with parameters fitted to molecules."], "in_general": "Bands and any moments are made self-consistent in the hybrid from the ground state's magnetic order, with atoms held and without spin–orbit coupling. The less a crystal screens, the more exact exchange it needs. In our tests against 125 nonmagnetic solids' measured gaps, HSE06 was mostly nearer where PBE0 gave under 5 eV, which averaged 0.5 too wide. PBE0 was nearer above. Beyond 6.5 eV both fell short. The DFT code gives the levels and the moments, and our own scripts find the band edges among them."}, "notes": ["The DFT code calculated the crystal as relaxed in r²SCAN+rVV10, with no atom moved and in its magnetic order, in B3LYP, which has 20% exact exchange at every range, with parameters fitted to molecules."], "values": {"band_gap_by_B3LYP_in_eV": 3.0}, "structure": {"cell": {"a": 5.806, "b": 10.053, "c": 6.628, "beta": 106.88}, "sites": [["Ni", "4g", 0, 0.1666, 0], ["P", "4i", 0.4424, 0, 0.8295], ["S", "4i", 0.2384, 0, 0.241], ["S", "8j", 0.2516, 0.3287, 0.2403]], "relaxed_in": "r²SCAN+rVV10", "starting_structure": "a calculated one from the Materials Project"}, "notes_on_the_results": {"notes": ["Band gap (B3LYP): 3.00 eV, indirect. The least direct gap is 3.08 eV. That is in the zone of the magnetic cell, which is twice as large as the crystal's primitive cell and folds its bands. r²SCAN+rVV10's own gap is 1.54 eV, and its least direct gap is 1.64 eV.", "Moments in B3LYP: Ni 1.46 (1.39 before) μB, with a net moment of 0.00 μB per formula unit."]}, "run_times": {"this_calculation": ["B3LYP single point with band energies (20 atoms, 18 k-points, bands at 12 k-points, spin-polarised): 66 s on 16 vCPUs (Intel Xeon)."]}}